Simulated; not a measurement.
{"formula": "HgNiPuO6", "space_group": "C2/c", "property": "magnetic ground state among collinear orders", "method": {"name": "r²SCAN+U (U = 2.4 eV on Ni)", "program": "dft", "known_error": "On oxides and halides with a U in our tests, it told rightly whether a magnet has a net moment or is an antiferromagnet in 158 of 184, missed measured ordered moments by 0.3 μB on average, and gave an order to 10 of 11 that really have none."}, "notes": ["The moments are spins alone, and a site's is that within a sphere whose radius is about 0.4 of its atom's shortest bond.", "A label such as O3 counts that element's sites, in the structure's order.", "The values with spin–orbit coupling rest on a further run, with no atom moved and the spins started along c. All the others leave it out. A small change in an actinide's spin doesn't show that the coupling matters little.", "A partly filled 5f shell has several states in r²SCAN, and a calculation can end in one that is up to 0.1 eV per atom above the lowest, with another gap and another ranking of the magnetic orders. An order of the 5f electrons can distort a crystal far more here than it really does: in our tests it strained a cubic one by 3.5%.", "The moments on plutonium are the spins alone, without the orbital moment, which opposes the spin and is usually as large or larger. The real moments on plutonium, and their order, may be quite different, or they may vanish.", "r²SCAN puts the filled 5f levels of plutonium too high and the empty ones too low, so the real gap may be much wider than r²SCAN's, as it was by 1.5 to 2 eV in our tests of three dioxides.", "With spin–orbit coupling a gap in r²SCAN+U is usually too narrow, so it needn't be nearer the real one than the gap without."], "caution": "Some of these results are doubtful; see the notes after them.", "values": {"magnetic_order": "antiferromagnetic", "kind_of_order_is_decided_in_this_method": false, "net_moment_μB_per_formula_unit": 0.0, "site_moments_μB": {"Ni": [1.01, -1.01], "Pu": [1.05, -1.05], "O3": [0.12, -0.12], "O1": [0.11, -0.11]}, "with_spin_orbit": {"sizes_of_spin_moments_μB": {"Ni": 1.01, "Pu": 0.96}}, "without_it_on_the_same_k_points": {"sizes_of_spin_moments_μB": {"Ni": 1.01, "Pu": 1.05}}}, "structure": {"cell": {"a": 5.564, "b": 8.679, "c": 10.279, "beta": 91.03}, "sites": [["Hg", "4a", 0, 0, 0], ["Ni", "4e", 0, 0.2699, 0.25], ["Pu", "4e", 0, 0.6063, 0.25], ["O", "8f", 0.1114, 0.435, 0.1457], ["O", "8f", 0.1507, 0.1251, 0.1451], ["O", "8f", 0.153, 0.246, 0.6464]], "relaxed_in": "r²SCAN+U (U = 2.4 eV on Ni)", "starting_structure": "a calculated one from the Alexandria database"}, "ground_state": {"method": "r²SCAN+U", "program": "dft", "energy_above_hull_meV_per_atom": 91}, "notes_on_the_results": {"notes": ["The lowest orders lie so close that the rougher and the final runs rank them differently, so the kind of order isn't decided.", "By their coarse meshes of k-points, the list's energies can be several meV off.", "The crystal's relaxation began in space group P-31c with 18 atoms in the primitive cell, and didn't keep that symmetry.", "Spins are parallel out to 2.92 Å, and opposed in all of the Ni–Pu pairs at 3.12 Å. The spins form alternating (100) layers, 2.8 Å apart.", "This is the lowest state found from 23 collinear starts. The list's distances and energies, per Ni or Pu atom, are from rougher runs with fewer k-points, on one structure from earlier in the search, far from the final one. With the two compared states relaxed and with the full k-points, this state lies 1.3 meV per Ni or Pu atom below parallel spins. The list leaves out further states, from +26 up.", "This order ends lower than in the list, after a relaxation that strains the crystal by up to 5.5% and shifts atoms by up to 0.61 Å.", "The electrons with a U may settle in several states, and this is the lowest that a search found in this cell.", "The ground state's band edges weren't searched for again with spin–orbit coupling, so its gap with that may be too wide."]}}